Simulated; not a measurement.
{"fragment": "H", "formula": "H", "covered_by": "Al*, 16 in the cell, or 15.8 a nm²", "face": "RhAl(110)", "about": "Part of a network of reactions for the thermal atomic layer deposition of RhAl on itself. The slab was cut from the crystal at rev-vdW-DF2's lattice (a = 2.990 Å), and is 6.4 Å thick, with its lowest 50% of atoms held and Al and Rh outermost. In rev-vdW-DF2 it had the lowest surface energy of 8 endings of 5 low-index faces that aren't polar, each in its smallest cell, at chemical potentials midway between those of the film's equilibria with its two neighbouring solids. In rev-vdW-DF2's tests of this slab with Cl, CO and an adatom, a finer k-mesh than the energies' moved an energy of adsorption by up to 0.04 eV (2.3%), a wider cell (where the site was the same) by 0.009 eV (0.5%), and more held layers by 0.06 eV (3.7%), where the percentages are of those energies' mean size.", "method": "Plane-wave PAW DFT in our DFT code. rev-vdW-DF2 made the structures and vibrations, from starts that learned potentials proposed, and r²SCAN+rVV10, optB88-vdW and RPBE are single points on those structures. optB88-vdW is close kin to rev-vdW-DF2, so their agreement shows little. RPBE has no dispersion, so it binds large fragments too weakly, to the slab and to each other. A star marks what is adsorbed. Energies are electronic, with no zero-point energy unless they say so. PET-MAD ran with D3 dispersion. The slab is Al32Rh32, with its lowest 32 atoms held, in a cell of 1.01 nm² by 25 Å, with a dipole correction. Its k-mesh is 2×2 shifted for structures and 3×3 for energies, which are extrapolated from a Gaussian smearing of 0.2 eV. Each energy had a search for lower electronic states. rev-vdW-DF2's also tested for a magnet, and the other methods have spin only where it found one. In a bond or a structure the slab's atoms are marked (s) and the layer's (l), and z is from the slab's highest atom under the layer alone. Atoms count as bonded within 1.22 times the sum of their covalent radii plus 0.1 Å, and hollows of different stacking aren't told apart. Wavenumbers are with the slab held still, so by the reduced mass the stretch of a bond to one of its atoms is too low, by up to about half where that atom is much the lighter. The layer is held still too, so the stretch of a heavy atom's bond to one of its light atoms can be several times too low. The layer serves as the surface. Its atoms stay near their places in the lowest arrangement found in which all touch the slab, and none of the slab's moves by over about 1.8 Å. Each energy is taken against that layer alone. Whatever the equation names is added to the whole layer. Whether such a layer would form, or last at a process's temperature, isn't tested here.", "the_layer_alone_in_rev-vdW-DF2": {"copies_by_their_bonds": {"Al to 1 Al and 1 Rh": 4, "Al to 1 Al and 2 Rh": 4, "Al to 2 Al and 1 Rh": 4, "Al to 2 Al": 2, "Al to 2 Al and 2 Rh": 2}, "contacts_of_bonding_length_between_copies": {"Al–Al": 48}}, "known_errors": ["Against 9 binding energies of H, O and small molecules on Ru, Rh and Ir, derived from measurements, the mean absolute error was 0.33 eV (29% of the mean size) in rev-vdW-DF2, 0.49 (43%) in r²SCAN+rVV10, 0.33 (29%) in optB88-vdW and 0.29 (25%) in RPBE. In rev-vdW-DF2, all of them were too strong. RPBE's error is mostly that of NH₃ and two alkanes, which it binds too weakly or not at all. In rev-vdW-DF2, 7 differences between them of over 0.2 eV (0.61 on average) were 25% off, and 100% had the right sign. So rev-vdW-DF2 missed our pass mark (0.2 eV and 25%, with differences under 50% off and 85% right in sign). Trends between faces are barely tested. No measured case had a halogen, a precursor or a large ligand, or was on Mo or a compound.", "That check is of clean faces. Among spectators only two values were checked, water's binding among O on Ru and CO's barrier to burning among O on Rh (with 0.44 of a layer, against the measured 0.5), and the mean absolute error was 0.18 eV (20% of the mean size) in rev-vdW-DF2, 0.33 (37%) in r²SCAN+rVV10, 0.18 (21%) in optB88-vdW and 0.27 (30%) in RPBE. These are too few for a pass.", "A lower arrangement may exist. A fragment that is no step's reactant has seldom had such a start.", "Of 161 random states and tops on covered faces, a search twice as long from another seed found one lower by over 0.1 eV for 29 (18%), by 1.12 eV at most, and only a higher one for 25. It found one for 1 of the 2 that had none.", "In 14 random cases with no spin in the narrower cells, VASP's r²SCAN+rVV10 gave the saddles' heights over their two ends within 0.008 eV of this program's on average (1.0% of their mean size), and 0.04 eV at worst."], "search": "The learned potential PET-MAD relaxed 32 starts. Another learned potential relaxed the lowest again, with more starts. DFT relaxed 5 of the proposed structures.", "reaction": "0.5 H2(g) → H*", "its_energy_eV": {"covered": {"rev-vdW-DF2": -0.12, "r²SCAN+rVV10": 0.0, "optB88-vdW": -0.22, "RPBE": -0.07, "range": "0.22 eV, 215% of their mean size (0.22 eV without RPBE)", "signs": "too near zero to tell"}, "clean": {"rev-vdW-DF2": -0.49, "r²SCAN+rVV10": -0.6, "optB88-vdW": -0.43, "RPBE": -0.37}}, "rise_from_the_clean_face_eV": {"rev-vdW-DF2": 0.37, "r²SCAN+rVV10": 0.6, "optB88-vdW": 0.21, "RPBE": 0.29, "range": "0.39 eV, 106% of their mean size (0.39 eV without RPBE)", "signs": "agree"}, "in_rev-vdW-DF2": {"bonded": "H to 1 Al", "bonded_on_the_clean_face": "H to 1 Al and 2 Rh", "bonds_to_the_slab_Å": {"H1–Al(l)": [1.6]}, "bader_charge_e": -0.7, "work_function_eV": {"the_layer_alone": 4.21, "with_it": 4.56}, "wavenumbers_cm-1": "412 428 1767", "structure_Å": "H1 0.00 0.00 4.90; Al(l) 0.00 0.00 3.29"}, "notes_on_the_results": {"doubts": ["H* moves an atom of the slab or the layer by 0.92 Å, so it doesn't simply lie on the face as that was cut."]}, "run_times": ["a search for a fragment's layers with the learned potential PET-MAD (84 atoms): 952 s on 16 vCPUs (AMD EPYC).", "anneals by molecular dynamics, and relaxations with a learned potential, and not DFT (80 atoms): 127 s on one shared H100.", "relaxations with a learned potential, and not DFT, 2 runs (80 to 81 atoms): 1 to 6 s each on one shared H100.", "rev-vdW-DF2 relaxation of a slab in our DFT code, 8 runs (80 to 81 atoms): 39 to 169 s each on 16 vCPUs (AMD EPYC, Intel Xeon).", "rev-vdW-DF2 single point on a slab in our DFT code, with a search for lower electronic states, 4 runs (80 to 81 atoms): 18 to 218 s each on 16 vCPUs (AMD EPYC).", "a search for a fragment's poses with the learned potential PET-MAD (81 atoms): 62 s on 16 vCPUs (AMD EPYC).", "r²SCAN+rVV10 single point on a slab in our DFT code, with a search for lower electronic states, 2 runs (80 to 81 atoms): 91 to 384 s each on 16 vCPUs (AMD EPYC, Intel Xeon).", "optB88-vdW single point on a slab in our DFT code, with a search for lower electronic states, 2 runs (80 to 81 atoms): 33 to 45 s each on 16 vCPUs (AMD EPYC, Intel Xeon).", "RPBE single point on a slab in our DFT code, with a search for lower electronic states, 2 runs (80 to 81 atoms): 25 to 141 s each on 16 vCPUs (AMD EPYC, Intel Xeon).", "rev-vdW-DF2 force constants of an adsorbate by finite differences in our DFT code (81 atoms): 100 s on 16 vCPUs (Intel Xeon)."]}